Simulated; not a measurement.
{"formula": "Hf4In5Al2", "space_group": "P2/m", "property": "plasma frequency and Fermi velocity", "method": {"name": "r²SCAN", "program": "The DFT code and BoltzTraP2 26.3.1", "known_error": "In our tests on 28 metals, its plasma frequencies missed the measured ones by 13% in the median and were mostly too high, most of all in the magnets Fe and FeSn, at 1.7 and 2.6 times the measured."}, "notes": ["BoltzTraP2 interpolated the bands from 258 irreducible k-points. The sums over the Fermi surface are at 300 K, without spin–orbit coupling. The plasma frequency is Drude's, unscreened. All electrons are taken to have one mean free path λ, which isn't calculated. Correlations that make electrons heavier are left out."], "structure": {"cell": {"a": 7.576, "b": 3.129, "c": 9.644, "beta": 94.43}, "sites": [["Hf", "2m", 0.2379, 0, 0.5561], ["Hf", "2m", 0.3264, 0, 0.1241], ["In", "1b", 0, 0.5, 0], ["In", "2n", 0.0609, 0.5, 0.3088], ["In", "2n", 0.3223, 0.5, 0.8425], ["Al", "2n", 0.4391, 0.5, 0.3686]], "relaxed_in": "r²SCAN", "starting_structure": "a calculated one from the Alexandria database"}, "values": {"plasma_frequency_eV": 2.89, "rms_fermi_velocity_1e5_m_per_s": 3.64, "resistivity_times_mean_free_path_1e-16_ohm_m2": 24.8, "lowest_plasma_frequency_eV": 1.8, "highest_plasma_frequency_eV": 3.84, "resistivity_times_mean_free_path_along_best_axis_1e-16_ohm_m2": 16.7, "resistivity_times_mean_free_path_along_worst_axis_1e-16_ohm_m2": 48.0}, "ground_state": {"method": "r²SCAN", "program": "dft", "energy_above_hull_meV_per_atom": 45, "magnetic_order": "none"}, "notes_on_the_results": {"notes": ["The plasma frequency is 3.84 eV along b, 2.65 at 21° from the normal to the bc plane and 1.80 at 16° from [10−1], with a root mean square of 2.89. On their own k-mesh, these sums have 0.50 states per eV and atom at the Fermi level.", "The resistivity times λ is 16.7 × 10⁻¹⁶ Ω m² along b, 24.9 at 16° from the normal to the bc plane and 48.0 at 16° from c, with a harmonic mean of 24.8."]}, "run_times": {"this_property": ["r²SCAN single point with band energies, 3 runs (11 atoms, 192 k-points): from 11 s (bands at 258 k-points) to 15 s (bands at 95 k-points) on 16 vCPUs, summing to 39 s.", "BoltzTraP2, band interpolation and Boltzmann transport, 2 runs (11 atoms): 3 s (6 bands, 95 irreducible k-points) and 3 s (7 bands, 258 irreducible k-points) on 4 vCPUs (AMD EPYC).", "Together these used 11 vCPU-minutes."]}}